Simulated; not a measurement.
{"series": "OH* → H* + O* on IrSi(011)", "what_changes": "the layer that covers the face", "about": "These values are gathered from the members' own records, and the series may have further members that aren't given here. A pair of members is compared in the methods that have both. The methods disagree on it if two put it in opposite orders, each by more than any stated margin, and it's otherwise too close to tell if one is within that margin. Signs are counted likewise. A percentage is null where the mean size is within the margin. Agreement between methods doesn't show that they're right.", "quantities": [{"quantity": "the top above the reactants, in eV", "methods_and_checks": ["Plane-wave PAW DFT. rev-vdW-DF2 made the structures and vibrations, from starts that learned potentials proposed, and r²SCAN+rVV10, optB88-vdW and RPBE are single points on those structures. optB88-vdW is close kin to rev-vdW-DF2, so their agreement shows little. RPBE has no dispersion, so it binds large fragments too weakly, to the slab and to each other. A star marks what is adsorbed. Energies are electronic, with no zero-point energy unless they say so. PET-MAD ran with D3 dispersion. A covered cell keeps its whole layer, and no barrier to getting through that is counted. Against 15 barriers of small molecules on Ru, Rh, Ir and NiAl, derived from measurements (three are those of functionals that match molecular beams, one of them RPBE), the mean absolute error was 0.41 eV (46% of the mean size) in rev-vdW-DF2, 0.50 (55%) in r²SCAN+rVV10, 0.35 (39%) in optB88-vdW and 0.16 (18%) in RPBE. On average rev-vdW-DF2 put the 7 from the gas 0.56 eV (77%) too low, the 5 splittings on the surface 0.29 eV (31%) too low and the 3 recombinations 0.28 eV (22%) too high. In rev-vdW-DF2, 29 differences between them of over 0.2 eV (0.87 on average) were 58% off, and 86% had the right sign. So rev-vdW-DF2 missed our pass mark (0.2 eV and 25%, with differences under 50% off and 85% right in sign). RPBE met it. Trends between faces are barely tested. No measured case had a halogen, a precursor or a large ligand, or was on Mo or a silicide. That check is of clean faces. Among spectators only two values were checked, water's binding among O on Ru and CO's barrier to burning among O on Rh (with 0.44 of a layer, against the measured 0.5), and the mean absolute error was 0.18 eV (20% of the mean size) in rev-vdW-DF2, 0.33 (37%) in r²SCAN+rVV10, 0.18 (21%) in optB88-vdW and 0.27 (30%) in RPBE. These are too few for a pass."], "members": [{"member": "none", "rev-vdW-DF2": 1.43, "r²SCAN+rVV10": 1.53, "optB88-vdW": 1.46, "RPBE": 1.49}, {"member": "Si*, 24 in the cell, or 15.3 a nm²", "note": "Its own record lists doubts.", "rev-vdW-DF2": 0.81, "r²SCAN+rVV10": 0.88, "optB88-vdW": 0.77, "RPBE": 1.2}], "agreement": {"margin": 0.05, "all methods but RPBE": {"on_each_member's_sign": {"agree": 2, "disagree": 0}, "on_each_pair's_order": {"agree": 1, "disagree": 0}}, "all methods": {"on_each_member's_sign": {"agree": 2, "disagree": 0}, "on_each_pair's_order": {"agree": 1, "disagree": 0}}, "r²SCAN+rVV10 against rev-vdW-DF2": {"on_each_member's_sign": {"agree": 2, "disagree": 0}, "on_each_pair's_order": {"agree": 1, "disagree": 0}, "mean_difference": 0.085, "mean_absolute_difference_as_percent_of_the_mean_size": 7.6, "mean_absolute_difference_in_changes_between_members_as_percent_of_their_mean_size": 4.8}, "optB88-vdW against rev-vdW-DF2": {"on_each_member's_sign": {"agree": 2, "disagree": 0}, "on_each_pair's_order": {"agree": 1, "disagree": 0}, "mean_difference": -0.005, "mean_absolute_difference_as_percent_of_the_mean_size": 3.1, "mean_absolute_difference_in_changes_between_members_as_percent_of_their_mean_size": 11.3}, "RPBE against rev-vdW-DF2": {"on_each_member's_sign": {"agree": 2, "disagree": 0}, "on_each_pair's_order": {"agree": 1, "disagree": 0}, "mean_difference": 0.225, "mean_absolute_difference_as_percent_of_the_mean_size": 20.1, "mean_absolute_difference_in_changes_between_members_as_percent_of_their_mean_size": 53.2}}}]}